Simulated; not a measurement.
{"formula": "Ba2ZnSn3", "space_group": "Pmm2", "property": "orbital make-up of the electronic states", "method": {"name": "r²SCAN, with Löwdin's projections of the states", "program": "our DFT code", "known_error": "In our tests on 61 crystals, our DFT code and VASP agreed within 0.05 eV on a centre and 1 point on a share nine times in ten, but another choice of orbitals often changes a share by 10 to 60% of itself, and typically moves a centre by 0.1 eV, or by 0.3 for an early metal's d and 0.7 for a metal's p."}, "notes": ["Our DFT code projects the states on free atoms' orbitals, made orthogonal by Löwdin's method, and our own script averages over energy, so counts and shares are approximate.", "A shell's centre is the mean energy of the middle 80% of its filled states, over all its element's atoms, and its marks are the means around their 10% and 90% points. Its count includes its share of the bonds, so a formally empty shell has one too.", "In our tests against measurement (in arXiv:1505.05245 and arXiv:2007.11150), r²SCAN put the d states of Zn and Cd 1.6 to 3.2 eV too high.", "Energies are from the Fermi level, and states are counted down to −17 eV. A shell may have gaps between its marks, so its centre is a mean and needn't be a level. Weight in a distant band can pull a mark far out, and the centre too.", "Densities of states are of both spins, and are converged to about 5%, except beside narrow peaks and in dips. Those at the Fermi level are averaged over about 0.1 eV, so beside a steep edge they take in its tail.", "The rest of the states lies in shells that aren't named, such as most elements' outer s, or in no orbital, as between the atoms. Most metals' empty p shells aren't projected on, so their neighbours' counts and shares take in part of that weight.", "The empty d shell of Ba is projected on for the shares, and not for the counts.", "The d shell of Ba is wide enough to take in part of the neighbours' states, so its weight at the Fermi level can be too high.", "These states are calculated without spin–orbit coupling, which would split Ba 5p and Sn 5p."], "values": {"filled_shells": {"Ba 5p": {"electrons_per_atom": 6.0, "centre_eV": -14.13, "lower_mark_eV": -14.3, "upper_mark_eV": -14.0}, "Zn 3d": {"electrons_per_atom": 10.0, "centre_eV": -7.83, "lower_mark_eV": -8.2, "upper_mark_eV": -7.6}, "Sn 5s": {"electrons_per_atom": 1.6, "centre_eV": -7.72, "lower_mark_eV": -9.5, "upper_mark_eV": -3.9}, "Sn 5p": {"electrons_per_atom": 3.5, "centre_eV": -2.49, "lower_mark_eV": -6.6, "upper_mark_eV": -0.8}}, "states_at_the_fermi_level_per_eV_per_atom": 0.43, "mean_states_per_eV_per_atom_in_ranges_from_the_fermi_level": {"−1.5 to 0 eV": 0.44, "−0.3 to 0 eV": 0.38, "0 to 0.3 eV": 0.45, "0 to 1.5 eV": 0.53}, "shares_at_the_fermi_level_percent": {"Ba 5d": 47, "Sn 5p": 32, "Sn 5s": 7, "the rest": 13}, "states_at_the_fermi_level_per_eV_per_atom_of_its_element": {"Ba 5d": 0.61, "Zn 3d": 0.007, "Sn 5s": 0.063, "Sn 5p": 0.27}}, "structure": {"cell": {"a": 4.759, "b": 5.162, "c": 8.193}, "sites": [["Ba", "1a", 0, 0, 0], ["Ba", "1c", 0.5, 0, 0.4844], ["Zn", "1b", 0, 0.5, 0.6703], ["Sn", "1b", 0, 0.5, 0.3488], ["Sn", "1d", 0.5, 0.5, 0.1539], ["Sn", "1d", 0.5, 0.5, 0.8034]], "relaxed_in": "r²SCAN", "starting_structure": "a calculated one from the Alexandria database"}, "ground_state": {"method": "r²SCAN", "program": "our DFT code", "energy_above_hull_meV_per_atom": 41, "magnetic_order": "none"}, "notes_on_the_results": {"notes": ["Within 1.5 eV of the Fermi level the density of states, per eV and atom and averaged over about 0.1 eV, is highest (0.90) at −1.30 eV. Within 1.5 eV of the Fermi level it is lowest (0.28) at −0.95 eV.", "The remaining notes are on the crystal's structure and ground state.", "Another structure of this formula, one from Alexandria in space group Fmmm, lies 14 meV per atom below the crystal."]}, "run_times": {"this_property": ["Our DFT code, r²SCAN single point with density of states, 2 runs (6 atoms, 280 k-points, 1,456-point k-mesh for the density of states): 24 to 33 s each on 16 vCPUs (AMD EPYC).", "Of these, the runs added for the analysis of the shells (methods run: r²SCAN) used 8.8 vCPU-minutes.", "Of these, the runs added for the analysis of the Fermi level (methods run: r²SCAN) used 6.4 vCPU-minutes.", "A calculation may also rest on runs that weren't added for it."]}}